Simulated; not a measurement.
{"formula": "P3N5", "space_group": "C2/c", "property": "point defect", "of": {"defect": "Si on N's site", "site": ["N", "8f", 0.1448, 0.3554, 0.9001]}, "method": {"name": "r²SCAN supercell at one k-point, searched from several starting structures in PBEsol, corrected for its size, and set against HSE06's band edges", "program": "VASP 6.6.1, with our DFT code for the band edges and the permittivity, and pydefect 0.10.1 for the correction", "known_error": "Twenty-four acceptors' levels were 0.26 eV from measured ones on average, and mostly too deep; formation energies were 0.5 eV off for Schottky and Frenkel pairs, nearly all in halides, and a like calculation of neutral oxygen vacancies was 0.8 eV off."}, "notes": ["The remaining notes are on the crystal's structure and ground state.", "A measured crystal that otherwise matches it is reported with a distortion to a lower symmetry, which the calculated one lacks.", "The gap in r²SCAN is typically 20 to 30% too narrow, by our tests."], "caution": "Some of these results are doubtful; see the notes after them.", "values": {"host_band_gap_eV": 5.06, "stable_charges": [3, 2, 1, 0, -1], "transition_levels": [{"charges": "+3/+2", "above_valence_band_eV": 0.36, "below_conduction_band_eV": 4.7}, {"charges": "+2/+1", "above_valence_band_eV": 0.98, "below_conduction_band_eV": 4.07}, {"charges": "+1/0", "above_valence_band_eV": 1.17, "below_conduction_band_eV": 3.89}, {"charges": "0/-1", "above_valence_band_eV": 1.72, "below_conduction_band_eV": 3.34}], "formation_energy_with_fermi_level_at_valence_band_top_eV": {"+3": 4.27, "+2": 4.63, "+1": 5.62, "0": 6.78, "-1": 8.5}, "formation_energy_with_fermi_level_in_mid_gap_eV": 5.97, "growth_for_these_energies": {"chemical_potentials_from_elements_at_0_K_eV": {"Si": -2.09, "N": -0.68}, "in_equilibrium_with": ["elemental P", "solid Si₃N₄ from the Materials Project"]}, "unpaired_electrons": {"+3": 0, "+2": 1, "+1": 0, "0": 1, "-1": 0}, "capture_of_a_carrier": {"charge_before": 0, "captures": "electron", "zero_phonon_line_eV": 3.34, "relaxation_energy_eV": 0.94, "mean_phonon_energy_meV": 70, "huang_rhys_factor": 13.5, "classical_barrier_to_nonradiative_capture_eV": 1.52, "emission_peak_if_radiative_eV": 2.4, "emission_width_at_300_K_eV": 0.65}}, "structure": {"cell": {"a": 8.132, "b": 5.862, "c": 9.183, "beta": 115.73}, "sites": [["P", "4e", 0, 0.4825, 0.25], ["P", "8f", 0.134, 0.2041, 0.0551], ["N", "4a", 0, 0, 0], ["N", "8f", 0.1315, 0.3612, 0.1914], ["N", "8f", 0.1448, 0.3554, 0.9001]], "relaxed_in": "r²SCAN", "starting_structure": "a measured one from the Crystallography Open Database"}, "ground_state": {"method": "r²SCAN", "program": "our DFT code", "energy_above_hull_meV_per_atom": 0, "magnetic_order": "none"}, "notes_on_the_results": {"notes": ["Charges from +3 to −1 were calculated, in a supercell of 80 atoms whose images lie 9.7 Å apart. There, at one mean-value k-point, away from Γ, VASP relaxed 16 defect structures with PBEsol, and then, with r²SCAN, the best at each charge that the defect held. A relaxation stops, often at its first step in the second functional, once it is predicted to gain under 4 meV more in the first or 8 meV in the second, and that gain is counted. One that runs out of steps may have up to 50 meV left. The size correction (after Kumagai and Oba) uses a static permittivity of 7.7 to 8.7 by axis. Of three sites it is on the one that is lowest at a charge of −1, by 0.29 and 0.57 eV in PBEsol. Its other charges were started only there, and on another site its levels may differ. Of the five sites that N has, only three were calculated.", "Aligned by the mean electrostatic potential, HSE06's valence-band top lies 0.64 eV below r²SCAN's, and its conduction-band bottom 0.27 eV above r²SCAN's, whose gap is 4.14 eV with the supercell's settings. Unless it is said below, a deep level stays put while those edges move, so its depth changes by that edge's shift.", "At a charge of −1, it has 3 P at 2.13 to 2.20 Å, where N had 3 P at 1.67 to 1.71 Å, and lies 1.1 Å off the site. At a charge of 0, with one unpaired electron and 57% of the atoms' spin on one Si, it has 3 P at 2.11 to 2.16 Å, where N had 3 P at 1.67 to 1.71 Å, and lies 0.8 Å off the site. At a charge of +1, it has 1 N at 1.93 Å and 3 P at 2.14 to 2.24 Å, where N had 3 P at 1.67 to 1.71 Å, and lies 1.0 Å off the site. At a charge of +2, with one unpaired electron and 53% of the atoms' spin on two P and one N, it has 3 N at 1.89 to 1.97 Å, where N had 3 P at 1.67 to 1.71 Å (of which 3 P are now 2.89 to 3.13 Å away), and lies 2.5 Å off the site. At a charge of +3, it has 4 N at 1.86 to 2.09 Å, where N had 3 P at 1.67 to 1.71 Å (of which 3 P are now 2.68 to 2.87 Å away), and lies 2.3 Å off the site.", "By these energies the crystal can't form from N₂ at 1000 K and 1 bar (−1.03 eV for N), so the growth that needs the least of that gas is taken, whether or not it is the best.", "At a charge of 0 the defect can capture an electron from the conduction-band bottom, which frees 3.34 eV. The atoms then move, by 2.5 amu^½ Å in mass-weighted distance, and give 0.94 eV to phonons, so the emission peaks at 2.40 eV. Of that relaxation, 0.27 eV is the correction for the cell's size, mostly for the ions' polarisation beyond it. The motion and its forces are only those within the cell. By the forces that set off that motion, the phonons' mean energy is 70 meV, and so the Huang–Rhys factor is 14. That makes the band 0.60 eV wide at half its height in the cold, and 0.65 eV at 300 K. The two states' parabolas cross 1.5 eV up, which is the classical barrier to capture without light. Any error in HSE06's gap passes into these energies. Stiff modes rule the phonons' mean energy, so the Huang–Rhys factor is a lower bound. The electron is taken from its band's edge, though by this method it first traps itself in this crystal, by 0.84 eV, which would lower the zero-phonon line by as much. In our tests in GaN, this method's emission peaks were 0.15 to 0.9 eV too low.", "The size correction reaches 2.1 eV, so the energy at a charge of +3 is less sure. The level (+3/+2) lies inside r²SCAN's own valence band, and would leave the gap if it moved with that edge to HSE06's. The charge +1 is stable by only 0.09 eV, which is within this method's error, so it may not be stable at all. At a charge of +2 and +3 it has moved so far that it is really an interstitial beside a vacancy. Only the nearest neighbours are listed, so longer bonds may be left out. HSE06 often makes so wide a gap too narrow, by a few tenths of an eV or, in the widest, by over 2 eV, so levels may lie further from one edge or both than is given, and one just inside the true gap may be missed. The edges' error also passes into the formation energies of charged states, and of those with a shallow or localised carrier.", "The remaining notes are on the crystal's structure and ground state.", "The crystal's relaxation began in space group Cc with 16 atoms in the primitive cell, and ended within 0.03 Å of the higher symmetry of space group C2/c."]}, "run_times": {"this_property": ["Our DFT code, r²SCAN single point (16 atoms, 50 k-points): 17 s on 4 vCPUs (Intel Xeon).", "Our DFT code, r²SCAN single point (16 atoms, 192 k-points): 9 s on 16 vCPUs (AMD EPYC).", "Our DFT code, HSE06 single point with band energies (16 atoms, 30 k-points, bands at 2 k-points): 54 s on 16 vCPUs (AMD EPYC).", "Our DFT code, r²SCAN single point with band energies (16 atoms, 120 k-points, bands at 4 k-points): 15 s on 4 vCPUs (AMD EPYC).", "Our DFT code, r²SCAN DFPT Γ-point phonons, permittivity and Born charges with their ground state (16 atoms, 50 k-points, further k-points of its own for the field's response): 37 s on 16 vCPUs (AMD EPYC).", "pydefect, finite-size charge corrections, 19 runs: 2 to 4 s each on 4 vCPUs, summing to 55 s.", "Its runs, timed or not, include those on the perfect crystal, and any on an element, but not those behind its hull of competing phases."]}}